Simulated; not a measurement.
{"formula": "TiNbVIr", "space_group": "F-43m", "property": "relaxed structure and formation energy", "method": {"name": "r²SCAN", "program": "dft", "known_error": "On alloys and other crystals with few anions or none in our tests, it missed measured formation enthalpies by 0.05 eV per atom and volumes by 1.5% on average. Its competing phases and elements may have used any of our builds. Put on one zero, their energies agreed within 0.13 meV per atom in nine of ten, but about one magnetic run in fifty ended in another state."}, "notes": ["A learned potential took the relaxation's first steps, and DFT finished it. No distortion of lower symmetry was looked for, except any that an order of spins or orbitals brings, so the crystal may be unstable against one.", "The values with spin–orbit coupling rest on a further run, with no atom moved. All the others leave it out.", "The hull is built from a list of measured and predicted phases of these elements, in the same method. Most of those were relaxed by a learned potential and then loosely by DFT, which in a few left the potential's cell as it was.", "In our tests the cohesive energies of 22 transition metals missed by 0.4 eV per atom on average, and a compound carries its elements' errors in proportion.", "The states at the Fermi level are averaged over about 0.1 eV.", "The formation energy is relative to ω-Ti (lower in r²SCAN than its usual form), bcc Nb, bcc V and fcc Ir.", "Our list of phases has no other structure of this formula, so none was compared."], "values": {"formation_energy_eV_per_atom": -0.506, "energy_above_hull_meV_per_atom": 86, "cohesive_energy_eV_per_atom": 6.23, "band_gap_eV": 0.0, "states_at_fermi_level_per_eV_per_atom": 0.61, "unenhanced_sommerfeld_coefficient_mJ_per_K2_per_mol_of_atoms": 1.44, "density_g_per_cm3": 10.68, "volume_Å3_per_atom": 14.92, "magnetic_order": "none", "formation_energy_with_spin_orbit_eV_per_atom": -0.515, "band_gap_with_spin_orbit_eV": 0.0, "states_at_fermi_level_with_spin_orbit_per_eV_per_atom": 0.6, "dimensions_of_bonding": 3, "is_polar": false, "nearest_neighbours_Å": {"Nb–V": 2.69, "Ti–Ir": 2.69, "Ti–Nb": 2.69}, "neighbours": {"Ti": "4 Nb at 2.69 Å, 4 Ir at 2.69 Å and 6 V at 3.10 Å", "Nb": "4 Ti at 2.69 Å, 4 V at 2.69 Å and 6 Ir at 3.10 Å", "V": "4 Nb at 2.69 Å, 4 Ir at 2.69 Å and 6 Ti at 3.10 Å", "Ir": "4 Ti at 2.69 Å, 4 V at 2.69 Å and 6 Nb at 3.10 Å"}, "lowest_mixture_of_other_formulas": [{"formula": "Ti3VIr2", "space_group": "P-3m1", "share_of_atoms": 0.429, "formation_energy_eV_per_atom": -0.799, "structure_is_by_analogy": true}, {"formula": "TiNb5Ir2", "space_group": "P-4m2", "share_of_atoms": 0.286, "formation_energy_eV_per_atom": -0.529, "structure_is_from": "OQMD"}, {"formula": "Nb4V7Ir", "space_group": "Pnnm", "share_of_atoms": 0.214, "formation_energy_eV_per_atom": -0.272, "structure_is_from": "our own calculations"}, {"formula": "V3Ir", "space_group": "Pm-3n", "share_of_atoms": 0.071, "formation_energy_eV_per_atom": -0.563, "structure_is_from": "the Materials Project"}], "energy_above_that_mixture_meV_per_atom": 86}, "structure": {"cell": {"a": 6.203}, "sites": [["Ti", "4a", 0, 0, 0], ["Nb", "4c", 0.25, 0.25, 0.25], ["V", "4b", 0.5, 0.5, 0.5], ["Ir", "4d", 0.75, 0.75, 0.75]], "relaxed_in": "r²SCAN", "before_relaxation": {"source": "a calculated one from the Alexandria database", "space_group": "F-43m", "cell": {"a": 6.238}, "sites": [["Ti", "4a", 0, 0, 0], ["Nb", "4c", 0.25, 0.25, 0.25], ["V", "4b", 0.5, 0.5, 0.5], ["Ir", "4d", 0.75, 0.75, 0.75]]}}, "notes_on_the_results": {"notes": ["No lower state came from starting with parallel or opposed spins."]}, "run_times": {"relaxation_and_ground_state": ["The learned potential PET-OMat, first guess at the structure, which DFT may not use (4 atoms): 7 s on 4 vCPUs (Intel Xeon).", "r²SCAN single point, 7 runs: from 3 s (4 atoms, 8×8×8 k-mesh, light settings) to 14 s (8 atoms, 256 k-points, spin-polarised, light settings) on 4 vCPUs (AMD EPYC), summing to 55 s.", "r²SCAN relaxation, 2 runs (4 atoms): 8 s (9×9×9 k-mesh, 4 steps) and 10 s (15×15×15 k-mesh, 2 steps) on 4 vCPUs (AMD EPYC).", "r²SCAN single point with band energies (4 atoms, 9×9×9 k-mesh, bands at 132 k-points): 7 s on 4 vCPUs (AMD EPYC).", "r²SCAN single point with density of states (4 atoms, 13×13×13 k-mesh): 13 s on 4 vCPUs (AMD EPYC).", "r²SCAN+SOC single point with density of states (4 atoms, 13×13×13 k-mesh): 12 s on 16 vCPUs (AMD EPYC).", "Together these used 9.9 vCPU-minutes."]}}